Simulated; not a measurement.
{"material": "monolayer InSe on Ti(10-11)", "family": "contacts to monolayer semiconductors", "design": {"channel": "InSe", "contact": "Ti", "face": "(10-11)"}, "system": "monolayer InSe on Ti(10-11)", "channel": "InSe", "contact": "Ti", "contact_structure": "hcp", "contact_face": "(10-11)", "method": "One unstrained sheet on a slab of the contact, relaxed in r²SCAN+rVV10 by our DFT code, with 0.1 eV of Gaussian smearing, from a structure that the learned potential PET-MAD had chosen and relaxed. The free sheet's HSE06 band edges, with spin–orbit shifts from r²SCAN in VASP, are placed by the electrostatic potential at the sheet's innermost atoms. The values are the cells' weighted mean.", "check_against_measurements": {"summary": "Against published spectra of 18 monolayers on clean conductors (such as those of Bruix et al.), hole barriers were 0.20 eV off (root mean square, and 0.64 at worst), and the change from one channel to another 0.13 eV off, while three monolayer transistors' electron barriers (Xing et al. and Liu et al.) were 0.16 to 0.63 eV under the calculated ones. The change from one contact to another is much less sure: in those spectra it was 0.23 eV off, no better than predicting no change (0.20), and in devices, mostly of thicker flakes that were calculated as one sheet, it was 0.34 eV off against 0.42, a gain that rests on one laboratory's series, with only 5 of 14 large calculated changes measured at half their size or more. One more measured contact gave no result, as its relaxation didn't settle. A later comparison, with one spectrum each of MoSSe, WSSe, PtTe₂, phosphorene, arsenene and PbI₂ (such as that of Sakano et al.), was worse: their hole barriers were 0.38 eV off (0.73 for phosphorene), and a change of channel 0.41 eV, against 0.73 for predicting none. Beyond those, only the dichalcogenides of Mo and W, PtSe₂, InSe and GaSe were compared. The other properties, the metallic compounds and most of the other contacts weren't.", "properties": {"electron barrier": {"bar": "missed, with an error of 0.23 eV in a change of contact in spectra, against 0.20 for predicting no change, though it met the bar in devices and, over all the spectra, for a change of channel", "least_change_taken_as_resolved": "0.45 eV"}, "hole barrier": {"bar": "missed, with an error of 0.23 eV in a change of contact in spectra, against 0.20 for predicting no change, though it met the bar in devices and, over all the spectra, for a change of channel", "least_change_taken_as_resolved": "0.45 eV"}}, "failed": {"a barrier's change between two contacts, against spectra": "an error in a change of 0.23 eV, against a bar of 0.40 and 0.20 for predicting no change, though it beat that against devices"}}, "limits": "This is an ideal, clean and static contact to an undoped sheet, unlike a metal that is evaporated straight onto one. The free sheet's edges are moved rigidly, which leaves out the contact's screening of the gap and the mixing of their states. Barriers read from transistors can be far lower. Only pure Fe, Co and Ni have spin, and no charge density wave is looked for, though a contact's free top layer can relax into one. The sheet can shift one thin slab's work function by up to about 0.3 eV.", "caution": "Some of these results are doubtful; see the notes after them.", "definitions": "The electron barrier is the sheet's conduction edge less the Fermi level, and the hole barrier the Fermi level less its valence edge. The spacing is between the two facing planes of atoms. The work of separation parts the two without letting either relax.", "free_sheet": {"structure": "GaSe type", "lattice_A": [4.007, 4.007], "ionisation_energy_eV": 6.473, "electron_affinity_eV": 4.061}, "values": {"electron_barrier_eV": 0.905, "hole_barrier_eV": 1.507, "work_function_of_slab_underside_eV": 4.047, "vacuum_level_change_on_adding_sheet_eV": 1.037, "rigid_work_of_separation_J_per_m2": 4.914, "spacing_between_outer_planes_A": 1.385}, "cells": [{"contact_thickness": "8 planes", "contact_strains": [0.0265, -0.0132], "area_A2": 125.15, "weight": 0.5, "values": {"electron_barrier_eV": 0.897, "hole_barrier_eV": 1.515, "work_function_of_slab_underside_eV": 4.043, "vacuum_level_change_on_adding_sheet_eV": 1.044, "rigid_work_of_separation_J_per_m2": 4.904, "spacing_between_outer_planes_A": 1.399}, "largest_force_eV_per_A": 0.033, "structure_from_learned_potential": {"cell_A": [[12.021, 0.0, 0.0], [-6.011, 10.411, 0.0], [0.0, 0.0, 28.601]], "symbols": ["In", "In", "Se", "Se", "In", "In", "Se", "Se", "In", "In", "Se", "Se", "In", "In", "Se", "Se", "In", "In", "Se", "Se", "In", "In", "Se", "Se", "In", "In", "Se", "Se", "In", "In", "Se", "Se", "In", "In", "Se", "Se", "Ti", "Ti", "Ti", "Ti", "Ti", "Ti", "Ti", "Ti", "Ti", "Ti", "Ti", "Ti", "Ti", "Ti", "Ti", "Ti", "Ti", "Ti", "Ti", "Ti", "Ti", "Ti", "Ti", "Ti", "Ti", "Ti", "Ti", "Ti", "Ti", "Ti", "Ti", "Ti", "Ti", "Ti", "Ti", "Ti", "Ti", "Ti", "Ti", "Ti", "Ti", "Ti", "Ti", "Ti", "Ti", "Ti", "Ti", "Ti", "Ti", "Ti", "Ti", "Ti", "Ti", "Ti", "Ti", "Ti", "Ti", "Ti", "Ti", "Ti", "Ti", "Ti", "Ti", "Ti"], "positions_A": [[5.606, 1.836, 20.077], [6.559, 1.525, 17.433], [5.663, 4.379, 20.783], [5.632, 3.683, 15.645], [3.567, 5.392, 19.516], [3.444, 5.759, 16.655], [3.454, 7.447, 21.277], [2.942, 8.585, 14.582], [1.572, 8.869, 20.068], [1.5, 8.424, 17.184], [1.566, 11.138, 21.499], [1.266, 11.215, 14.587], [9.662, 1.717, 20.133], [9.203, 0.492, 17.713], [9.653, 4.326, 20.346], [9.325, 3.563, 15.812], [7.526, 5.467, 19.235], [7.623, 5.692, 16.365], [7.685, 7.49, 20.988], [6.34, 8.308, 15.693], [5.531, 8.808, 20.286], [4.522, 8.203, 17.766], [5.627, 11.1, 21.601], [4.792, 11.192, 15.586], [13.558, 1.639, 20.036], [13.095, 0.649, 17.308], [13.455, 4.197, 20.555], [13.431, 2.988, 15.477], [11.666, 5.342, 18.895], [12.381, 5.655, 16.053], [11.531, 7.366, 20.714], [10.144, 7.528, 15.291], [9.552, 8.876, 19.79], [10.77, 9.569, 17.361], [9.615, 11.071, 21.35], [9.285, 10.779, 15.424], [5.045, 1.7, 13.982], [3.533, 4.059, 14.231], [0.432, -0.213, 13.98], [2.308, 6.362, 13.893], [-1.093, 2.697, 14.052], [0.533, 8.964, 14.067], [-2.754, 5.211, 13.949], [-4.156, 7.519, 13.932], [7.968, 2.895, 13.533], [6.279, 5.175, 13.537], [2.368, 1.626, 13.439], [4.98, 7.881, 13.422], [0.944, 4.207, 13.33], [9.485, 0.271, 13.397], [-0.493, 6.614, 13.351], [-2.136, 9.344, 13.444], [7.052, 0.601, 11.723], [5.55, 3.204, 11.723], [-4.218, 9.711, 11.723], [4.047, 5.807, 11.723], [0.29, 1.903, 11.723], [2.544, 8.41, 11.723], [-1.212, 4.506, 11.723], [-2.715, 7.108, 11.723], [9.48, 2.003, 11.296], [7.977, 4.606, 11.296], [4.221, 0.702, 11.296], [6.475, 7.208, 11.296], [2.718, 3.304, 11.296], [4.972, 9.811, 11.296], [1.215, 5.907, 11.296], [-0.287, 8.51, 11.296], [2.835, 10.312, 9.492], [7.343, 2.504, 9.492], [-2.425, 9.011, 9.492], [5.84, 5.107, 9.492], [2.083, 1.203, 9.492], [4.337, 7.71, 9.492], [0.581, 3.806, 9.492], [-0.922, 6.408, 9.492], [-0.748, 1.303, 9.031], [-2.251, 3.906, 9.031], [6.014, 0.002, 9.031], [-3.754, 6.508, 9.031], [4.511, 2.604, 9.031], [-5.256, 9.111, 9.031], [3.008, 5.207, 9.031], [1.506, 7.81, 9.031], [4.628, 9.612, 7.388], [9.136, 1.804, 7.388], [-0.632, 8.311, 7.388], [7.633, 4.407, 7.388], [3.876, 0.503, 7.388], [6.13, 7.01, 7.388], [2.374, 3.106, 7.388], [0.871, 5.708, 7.388], [1.045, 0.603, 7.0], [-0.458, 3.206, 7.0], [1.796, 9.713, 7.0], [-1.961, 5.808, 7.0], [6.304, 1.904, 7.0], [-3.463, 8.411, 7.0], [4.801, 4.507, 7.0], [3.299, 7.11, 7.0]]}, "structure_after_dft": {"cell_A": [[12.021, 0.0, 0.0], [-6.011, 10.411, 0.0], [0.0, 0.0, 28.601]], "symbols": ["In", "In", "Se", "Se", "In", "In", "Se", "Se", "In", "In", "Se", "Se", "In", "In", "Se", "Se", "In", "In", "Se", "Se", "In", "In", "Se", "Se", "In", "In", "Se", "Se", "In", "In", "Se", "Se", "In", "In", "Se", "Se", "Ti", "Ti", "Ti", "Ti", "Ti", "Ti", "Ti", "Ti", "Ti", "Ti", "Ti", "Ti", "Ti", "Ti", "Ti", "Ti", "Ti", "Ti", "Ti", "Ti", "Ti", "Ti", "Ti", "Ti", "Ti", "Ti", "Ti", "Ti", "Ti", "Ti", "Ti", "Ti", "Ti", "Ti", "Ti", "Ti", "Ti", "Ti", "Ti", "Ti", "Ti", "Ti", "Ti", "Ti", "Ti", "Ti", "Ti", "Ti", "Ti", "Ti", "Ti", "Ti", "Ti", "Ti", "Ti", "Ti", "Ti", "Ti", "Ti", "Ti", "Ti", "Ti", "Ti", "Ti"], "positions_A": [[5.401, 1.118, 19.721], [7.303, 2.097, 17.453], [5.477, 3.679, 20.464], [5.599, 3.714, 15.488], [3.341, 4.817, 19.388], [3.301, 5.4, 16.645], [3.388, 6.87, 21.191], [2.924, 8.603, 14.475], [1.406, 8.169, 20.02], [1.567, 7.945, 17.112], [1.333, 10.541, 21.298], [1.275, 11.251, 14.801], [9.409, 1.252, 20.07], [9.412, -0.239, 17.727], [9.394, 3.847, 20.274], [9.243, 3.625, 15.802], [7.307, 5.047, 19.082], [7.413, 5.781, 16.291], [7.463, 7.078, 20.812], [6.606, 8.613, 15.853], [5.289, 8.435, 20.195], [4.783, 7.597, 17.573], [5.46, 10.724, 21.485], [4.779, 11.264, 15.641], [13.385, 1.168, 19.859], [13.468, 0.576, 17.029], [13.24, 3.685, 20.501], [13.661, 2.984, 15.609], [11.451, 4.928, 18.938], [11.999, 5.388, 16.116], [11.304, 6.852, 20.818], [10.044, 7.503, 15.377], [9.441, 8.387, 19.637], [11.169, 9.464, 17.635], [9.387, 10.61, 21.206], [9.92, 10.797, 15.553], [5.113, 1.768, 13.839], [3.498, 4.141, 14.034], [0.276, -0.16, 13.898], [2.086, 6.395, 14.164], [-1.255, 2.708, 13.96], [0.467, 8.973, 14.271], [-2.796, 5.29, 13.926], [-4.218, 7.596, 13.915], [7.832, 2.904, 13.543], [6.235, 5.26, 13.481], [2.398, 1.531, 13.62], [4.945, 7.785, 13.441], [0.88, 4.143, 13.459], [9.398, 0.329, 13.449], [-0.523, 6.604, 13.438], [-2.142, 9.286, 13.471], [7.052, 0.601, 11.716], [5.55, 3.204, 11.716], [-4.218, 9.711, 11.716], [4.047, 5.807, 11.716], [0.29, 1.903, 11.716], [2.544, 8.41, 11.716], [-1.212, 4.506, 11.716], [-2.715, 7.108, 11.716], [9.48, 2.003, 11.348], [7.977, 4.606, 11.348], [4.221, 0.702, 11.348], [6.475, 7.208, 11.348], [2.718, 3.304, 11.348], [4.972, 9.811, 11.348], [1.215, 5.907, 11.348], [-0.287, 8.51, 11.348], [2.835, 10.312, 9.513], [7.343, 2.504, 9.513], [-2.425, 9.011, 9.513], [5.84, 5.107, 9.513], [2.083, 1.203, 9.513], [4.337, 7.71, 9.513], [0.581, 3.806, 9.513], [-0.922, 6.408, 9.513], [-0.748, 1.303, 9.118], [-2.251, 3.906, 9.118], [6.014, 0.002, 9.118], [-3.754, 6.508, 9.118], [4.511, 2.604, 9.118], [-5.256, 9.111, 9.118], [3.008, 5.207, 9.118], [1.506, 7.81, 9.118], [4.628, 9.612, 7.396], [9.136, 1.804, 7.396], [-0.632, 8.311, 7.396], [7.633, 4.407, 7.396], [3.876, 0.503, 7.396], [6.13, 7.01, 7.396], [2.374, 3.106, 7.396], [0.871, 5.708, 7.396], [1.045, 0.603, 7.006], [-0.458, 3.206, 7.006], [1.796, 9.713, 7.006], [-1.961, 5.808, 7.006], [6.304, 1.904, 7.006], [-3.463, 8.411, 7.006], [4.801, 4.507, 7.006], [3.299, 7.11, 7.006]]}}, {"contact_thickness": "10 planes", "contact_strains": [0.0265, -0.0132], "area_A2": 125.15, "weight": 0.5, "values": {"electron_barrier_eV": 0.913, "hole_barrier_eV": 1.499, "work_function_of_slab_underside_eV": 4.05, "vacuum_level_change_on_adding_sheet_eV": 1.03, "rigid_work_of_separation_J_per_m2": 4.925, "spacing_between_outer_planes_A": 1.372}, "largest_force_eV_per_A": 0.057, "structure_from_learned_potential": {"cell_A": [[12.021, 0.0, 0.0], [-6.011, 10.411, 0.0], [0.0, 0.0, 30.792]], "symbols": ["In", "In", "Se", "Se", "In", "In", "Se", "Se", "In", "In", "Se", "Se", "In", "In", "Se", "Se", "In", "In", "Se", "Se", "In", "In", "Se", "Se", "In", "In", "Se", "Se", "In", "In", "Se", "Se", "In", "In", "Se", "Se", "Ti", "Ti", "Ti", "Ti", "Ti", "Ti", "Ti", "Ti", "Ti", "Ti", "Ti", "Ti", "Ti", "Ti", "Ti", "Ti", "Ti", "Ti", "Ti", "Ti", "Ti", "Ti", "Ti", "Ti", "Ti", "Ti", "Ti", "Ti", "Ti", "Ti", "Ti", "Ti", "Ti", "Ti", "Ti", "Ti", "Ti", "Ti", "Ti", "Ti", "Ti", "Ti", "Ti", "Ti", "Ti", "Ti", "Ti", "Ti", "Ti", "Ti", "Ti", "Ti", "Ti", "Ti", "Ti", "Ti", "Ti", "Ti", "Ti", "Ti", "Ti", "Ti", "Ti", "Ti", "Ti", "Ti", "Ti", "Ti", "Ti", "Ti", "Ti", "Ti", "Ti", "Ti", "Ti", "Ti", "Ti", "Ti", "Ti", "Ti"], "positions_A": [[0.542, 3.588, 22.052], [1.82, 4.296, 19.664], [0.606, 5.829, 23.546], [0.551, 5.645, 17.692], [-1.459, 6.747, 22.168], [-1.824, 5.655, 19.467], [-1.568, 9.31, 22.756], [-1.639, 8.131, 17.68], [-3.327, 10.511, 21.104], [-2.61, 10.819, 18.29], [-3.472, 12.505, 22.968], [-4.924, 12.687, 17.514], [4.597, 3.578, 22.284], [4.515, 3.184, 19.416], [4.598, 5.881, 23.66], [4.261, 5.989, 16.796], [2.602, 6.99, 22.267], [3.656, 6.715, 19.654], [2.709, 9.512, 23.028], [2.596, 8.865, 17.905], [0.595, 10.499, 21.758], [0.468, 10.964, 18.9], [0.48, 12.585, 23.486], [-0.049, 13.762, 16.825], [8.562, 3.529, 22.505], [7.607, 2.917, 19.973], [8.662, 5.82, 23.792], [7.77, 5.995, 17.808], [6.693, 6.87, 22.324], [6.28, 5.624, 19.919], [6.688, 9.481, 22.531], [6.289, 8.769, 18.036], [4.541, 10.617, 21.458], [4.543, 10.864, 18.591], [4.69, 12.607, 23.234], [3.492, 13.641, 17.983], [5.259, 1.152, 16.133], [3.576, 3.732, 16.238], [0.225, -0.014, 16.165], [2.093, 7.004, 16.171], [-1.184, 2.305, 16.151], [0.498, 9.268, 16.471], [-2.697, 5.012, 16.128], [-4.152, 7.889, 16.248], [8.006, 2.65, 15.669], [6.44, 5.455, 15.613], [2.468, 1.421, 15.577], [4.922, 8.09, 15.742], [0.884, 4.122, 15.674], [9.257, -0.067, 15.812], [-0.633, 6.741, 15.698], [-2.1, 9.403, 15.567], [7.052, 0.601, 13.931], [5.55, 3.204, 13.931], [-4.218, 9.711, 13.931], [4.047, 5.807, 13.931], [0.29, 1.903, 13.931], [2.544, 8.41, 13.931], [-1.212, 4.506, 13.931], [-2.715, 7.108, 13.931], [9.48, 2.003, 13.519], [7.977, 4.606, 13.519], [4.221, 0.702, 13.519], [6.475, 7.208, 13.519], [2.718, 3.304, 13.519], [4.972, 9.811, 13.519], [1.215, 5.907, 13.519], [-0.287, 8.51, 13.519], [2.835, 10.312, 11.72], [7.343, 2.504, 11.72], [-2.425, 9.011, 11.72], [5.84, 5.107, 11.72], [2.083, 1.203, 11.72], [4.337, 7.71, 11.72], [0.581, 3.806, 11.72], [-0.922, 6.408, 11.72], [-0.748, 1.303, 11.283], [-2.251, 3.906, 11.283], [6.014, 0.002, 11.283], [-3.754, 6.508, 11.283], [4.511, 2.604, 11.283], [-5.256, 9.111, 11.283], [3.008, 5.207, 11.283], [1.506, 7.81, 11.283], [4.628, 9.612, 9.485], [9.136, 1.804, 9.485], [-0.632, 8.311, 9.485], [7.633, 4.407, 9.485], [3.876, 0.503, 9.485], [6.13, 7.01, 9.485], [2.374, 3.106, 9.485], [0.871, 5.708, 9.485], [1.045, 0.603, 9.037], [-0.458, 3.206, 9.037], [1.796, 9.713, 9.037], [-1.961, 5.808, 9.037], [6.304, 1.904, 9.037], [-3.463, 8.411, 9.037], [4.801, 4.507, 9.037], [3.299, 7.11, 9.037], [6.421, 8.912, 7.384], [10.929, 1.104, 7.384], [1.161, 7.611, 7.384], [9.426, 3.707, 7.384], [-0.341, 10.214, 7.384], [7.923, 6.31, 7.384], [4.167, 2.406, 7.384], [2.664, 5.008, 7.384], [-3.173, 10.314, 7.0], [1.335, 2.506, 7.0], [3.589, 9.013, 7.0], [-0.168, 5.109, 7.0], [8.097, 1.204, 7.0], [-1.67, 7.711, 7.0], [6.594, 3.807, 7.0], [5.092, 6.41, 7.0]]}, "structure_after_dft": {"cell_A": [[12.021, 0.0, 0.0], [-6.011, 10.411, 0.0], [0.0, 0.0, 30.792]], "symbols": ["In", "In", "Se", "Se", "In", "In", "Se", "Se", "In", "In", "Se", "Se", "In", "In", "Se", "Se", "In", "In", "Se", "Se", "In", "In", "Se", "Se", "In", "In", "Se", "Se", "In", "In", "Se", "Se", "In", "In", "Se", "Se", "Ti", "Ti", "Ti", "Ti", "Ti", "Ti", "Ti", "Ti", "Ti", "Ti", "Ti", "Ti", "Ti", "Ti", "Ti", "Ti", "Ti", "Ti", "Ti", "Ti", "Ti", "Ti", "Ti", "Ti", "Ti", "Ti", "Ti", "Ti", "Ti", "Ti", "Ti", "Ti", "Ti", "Ti", "Ti", "Ti", "Ti", "Ti", "Ti", "Ti", "Ti", "Ti", "Ti", "Ti", "Ti", "Ti", "Ti", "Ti", "Ti", "Ti", "Ti", "Ti", "Ti", "Ti", "Ti", "Ti", "Ti", "Ti", "Ti", "Ti", "Ti", "Ti", "Ti", "Ti", "Ti", "Ti", "Ti", "Ti", "Ti", "Ti", "Ti", "Ti", "Ti", "Ti", "Ti", "Ti", "Ti", "Ti", "Ti", "Ti"], "positions_A": [[0.431, 3.093, 21.879], [2.15, 4.159, 19.856], [0.278, 5.392, 23.289], [1.081, 5.587, 17.75], [-1.667, 6.261, 21.735], [-1.608, 5.748, 18.874], [-1.813, 8.746, 22.587], [-1.284, 8.355, 17.884], [-3.603, 10.098, 21.149], [-3.089, 10.597, 18.332], [-3.716, 11.982, 23.078], [-5.017, 12.741, 17.579], [4.409, 2.888, 22.256], [4.584, 2.658, 19.353], [4.324, 5.272, 23.506], [4.282, 6.072, 16.994], [2.387, 6.242, 21.905], [4.26, 7.319, 19.676], [2.439, 8.812, 22.654], [2.604, 8.951, 17.661], [0.306, 9.949, 21.562], [0.37, 10.657, 18.835], [0.36, 11.975, 23.437], [-0.135, 13.819, 16.688], [8.299, 3.141, 22.547], [7.766, 2.403, 19.929], [8.512, 5.53, 23.565], [7.715, 6.069, 17.828], [6.368, 6.41, 22.256], [6.34, 4.951, 19.892], [6.359, 9.003, 22.474], [6.218, 8.831, 18.012], [4.267, 10.211, 21.312], [4.443, 10.983, 18.524], [4.473, 12.202, 23.085], [3.301, 13.643, 17.885], [5.044, 1.21, 16.394], [3.404, 3.794, 16.597], [0.198, 0.087, 16.13], [2.103, 7.013, 16.0], [-1.208, 2.394, 16.116], [0.497, 9.388, 16.211], [-2.744, 5.074, 16.122], [-4.29, 7.92, 16.15], [7.887, 2.556, 15.635], [6.359, 5.529, 15.625], [2.468, 1.41, 15.642], [4.817, 8.117, 15.735], [0.869, 4.098, 15.637], [9.254, 0.063, 15.667], [-0.667, 6.684, 16.007], [-2.137, 9.336, 15.672], [7.052, 0.601, 13.926], [5.55, 3.204, 13.926], [-4.218, 9.711, 13.926], [4.047, 5.807, 13.926], [0.29, 1.903, 13.926], [2.544, 8.41, 13.926], [-1.212, 4.506, 13.926], [-2.715, 7.108, 13.926], [9.48, 2.003, 13.547], [7.977, 4.606, 13.547], [4.221, 0.702, 13.547], [6.475, 7.208, 13.547], [2.718, 3.304, 13.547], [4.972, 9.811, 13.547], [1.215, 5.907, 13.547], [-0.287, 8.51, 13.547], [2.835, 10.312, 11.729], [7.343, 2.504, 11.729], [-2.425, 9.011, 11.729], [5.84, 5.107, 11.729], [2.083, 1.203, 11.729], [4.337, 7.71, 11.729], [0.581, 3.806, 11.729], [-0.922, 6.408, 11.729], [-0.748, 1.303, 11.323], [-2.251, 3.906, 11.323], [6.014, 0.002, 11.323], [-3.754, 6.508, 11.323], [4.511, 2.604, 11.323], [-5.256, 9.111, 11.323], [3.008, 5.207, 11.323], [1.506, 7.81, 11.323], [4.628, 9.612, 9.51], [9.136, 1.804, 9.51], [-0.632, 8.311, 9.51], [7.633, 4.407, 9.51], [3.876, 0.503, 9.51], [6.13, 7.01, 9.51], [2.374, 3.106, 9.51], [0.871, 5.708, 9.51], [1.045, 0.603, 9.109], [-0.458, 3.206, 9.109], [1.796, 9.713, 9.109], [-1.961, 5.808, 9.109], [6.304, 1.904, 9.109], [-3.463, 8.411, 9.109], [4.801, 4.507, 9.109], [3.299, 7.11, 9.109], [6.421, 8.912, 7.392], [10.929, 1.104, 7.392], [1.161, 7.611, 7.392], [9.426, 3.707, 7.392], [-0.341, 10.214, 7.392], [7.923, 6.31, 7.392], [4.167, 2.406, 7.392], [2.664, 5.008, 7.392], [-3.173, 10.314, 6.996], [1.335, 2.506, 6.996], [3.589, 9.013, 6.996], [-0.168, 5.109, 6.996], [8.097, 1.204, 6.996], [-1.67, 7.711, 6.996], [6.594, 3.807, 6.996], [5.092, 6.41, 6.996]]}}], "notes_on_the_results": {"notes": ["in the first cell, the contact's top atoms have rearranged, by up to 0.49 Å over the learned potential's relaxation and DFT's, while the slab's underside was held flat, so the barriers and the step in the vacuum level include any change that this makes in the contact", "in the first cell, the atoms of the sheet's lowest plane lie from 0.47 to 1.85 Å over the contact's top plane, and the barriers are means over places that differ by up to 0.57 eV", "in the second cell, the contact's top atoms have rearranged, by up to 0.55 Å over the learned potential's relaxation and DFT's, while the slab's underside was held flat, so the barriers and the step in the vacuum level include any change that this makes in the contact", "in the second cell, the atoms of the sheet's lowest plane lie from 0.47 to 1.80 Å over the contact's top plane, and the barriers are means over places that differ by up to 0.47 eV", "a bond in the sheet has changed by over 10%, so the barriers only say where the free sheet's edges would lie"]}, "run_times": ["starting structure from the learned potential PET-MAD, 2 runs (100 to 116 atoms): 142 to 151 s each on 16 vCPUs (AMD EPYC).", "r²SCAN+rVV10 relaxation in our DFT code, 2 runs (100 to 116 atoms): 1,930 to 2,568 s each on 60 vCPUs (AMD EPYC).", "r²SCAN+rVV10 single point in our DFT code, 2 runs (100 to 116 atoms): 216 to 227 s each on 60 vCPUs (AMD EPYC).", "r²SCAN+rVV10 single points on the whole and its two parts in our DFT code, 2 runs (100 to 116 atoms): 179 to 180 s each on 60 vCPUs (AMD EPYC)."]}